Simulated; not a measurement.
{"formula": "TlInSe2", "space_group": "I4/mcm", "property": "the elastic constants, and the bulk, shear and Young's moduli", "method": {"name": "small strains, starting from the crystal as relaxed in r²SCAN+D3", "program": "our DFT code", "run_in": "r²SCAN+D3", "as_run": ["Our DFT code strained the relaxed crystal, in r²SCAN+D3."], "in_general": "The cell is strained slightly along each independent direction, its atoms are relaxed, and the elastic constants are read from the stresses, in the ground state's own method and magnetic order. The moduli are Hill's means for a dense polycrystal at 0 K. They say how a perfect crystal gives at first, and nothing of when it yields or breaks. Our DFT code, VASP or ABINIT gives the forces and stresses, and our own scripts fit the constants to them. Outside our DFT code they also relax the atoms, and they correct VASP's stress for its cutoff."}, "notes": ["Our DFT code strained the relaxed crystal, in r²SCAN+D3."], "structure": {"cell": {"a": 8.08, "c": 6.862}, "sites": [["Tl", "4a", 0, 0, 0.25], ["In", "4b", 0, 0.5, 0.25], ["Se", "8h", 0.1729, 0.6729, 0]], "relaxed_in": "r²SCAN+D3", "starting_structure": "a measured one from the Crystallography Open Database"}, "values": {"bulk_modulus_in_GPa": 31, "shear_modulus_in_GPa": 16, "Young's_modulus_in_GPa": 41}, "notes_on_the_results": {"notes": ["Elastic constants in GPa (atoms relaxed under strains of about 1%, x along a and y in the plane of a and b): C₁₁ = 47.8, C₁₂ = 17.8, C₁₃ = 16.8, C₃₃ = 84.3, C₄₄ = 13.7, C₆₆ = 12.7.", "A polycrystal, by Hill's mean: bulk modulus 30.6 GPa, shear modulus 15.9 GPa, Young's modulus 40.6 GPa, Poisson's ratio 0.28."]}, "run_times": {"this_calculation": ["Our DFT code, r²SCAN+D3 relaxation in a fixed cell for the elastic constants, 5 runs (8 atoms, 256 k-points): from 6 s (1 step) to 69 s (7 steps) on 16 vCPUs, summing to 3.3 min."]}}